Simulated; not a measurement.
{"formula": "CrCoPt2", "space_group": "P4/mmm", "property": "electric field gradients and quadrupole couplings", "method": {"name": "r²SCAN", "program": "dft", "known_error": "These runs use the DFT code's usual PAW data, as the ground state did."}, "notes": ["The gradients are for atoms at rest. Vzz is the tensor's principal value of largest size. A coupling is the size of eQVzz/h, for the isotope's tabulated quadrupole moment Q (Stone, IAEA, INDC(NDS)-0833, 2021).", "Spin–orbit coupling is left out, which can move the gradients at and beside Pt. In our tests it moved some heavy elements' by next to nothing, and Bi's in Bi₂Se₃ by over half.", "We haven't compared a gradient at Pt with measurement, so the known error doesn't cover it.", "The gradients are those of the magnetic state, whose order, uneven filling of the orbitals or slight distortion can give a site a gradient or an asymmetry that the structure's symmetry forbids. Where it makes a site's atoms differ, the largest is given. An NQR line leaves out the hyperfine field of that order, which would split it.", "The remaining notes are on the crystal's structure and ground state.", "r²SCAN can give a metal moments that are too large, or that the real one lacks, and can choose the wrong order."], "caution": "Some of these results are doubtful; see the notes after them.", "structure": {"cell": {"a": 3.879, "c": 3.706}, "sites": [["Cr", "1a", 0, 0, 0], ["Co", "1c", 0.5, 0.5, 0], ["Pt", "2e", 0, 0.5, 0.5]], "relaxed_in": "r²SCAN", "starting_structure": "a calculated one from the Materials Project"}, "values": {"sites": {"Cr": {"Vzz_1e21_V_per_m2": -0.28, "asymmetry": 0.0, "isotope": "53Cr", "quadrupole_coupling_size_MHz": 1.01, "highest_NQR_line_MHz": 0.504}, "Co": {"Vzz_1e21_V_per_m2": -2.09, "asymmetry": 0.0, "isotope": "59Co", "quadrupole_coupling_size_MHz": 21.2, "highest_NQR_line_MHz": 4.55}, "Pt": {"Vzz_1e21_V_per_m2": 10.2, "asymmetry": 0.48, "Vzz_axis": "along c"}}}, "ground_state": {"method": "r²SCAN", "program": "dft", "energy_above_hull_meV_per_atom": null, "magnetic_order": "ferrimagnetic"}, "notes_on_the_results": {"notes": ["By Löwdin's projections in the DFT code, Pt's d orbitals hold 9.01 electrons, and dxy + dx²−y² − (dxz + dyz)/2 − dz² is −0.07, with z along the axis of Vzz. These counts move charge from anions to cations, so they compare only between sites with like neighbours, and to about 0.03 electron. A positive imbalance makes Vzz more positive, but uneven p orbitals, which aren't counted, often outweigh it.", "The gradient at Pt is what is left of large parts that cancel.", "At Cr and Co, a coarser mesh of k-points may change the gradient by up to a quarter, or by 0.04 × 10²¹ V/m² where it is small.", "The remaining notes are on the crystal's structure and ground state.", "We don't give the energy above the hull, which is in doubt."]}, "run_times": {"this_property": ["r²SCAN single point with electric field gradients (4 atoms, 17,640 k-points, spin-polarised): 2.0 min on 16 vCPUs (Intel Xeon).", "r²SCAN single point with electric field gradients on a coarser k-mesh as a check (4 atoms, 6,750 k-points, spin-polarised): 96 s on 4 vCPUs (Intel Xeon).", "r²SCAN single point (4 atoms, 3,718 k-points, spin-polarised): 83 s on 4 vCPUs (AMD EPYC).", "Together these used 43 vCPU-minutes."]}}